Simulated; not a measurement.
{"formula": "CsNiIrF6", "space_group": "Imma", "property": "electric field gradients and quadrupole couplings", "method": {"name": "r²SCAN+U (U = 2.4 eV on Ni)", "program": "our DFT code", "known_error": "These runs use our DFT code's usual PAW data, as the ground state did."}, "notes": ["The gradients are for atoms at rest. Vzz is the tensor's principal value of largest size. A coupling is the size of eQVzz/h, for the isotope's tabulated quadrupole moment Q (Stone, IAEA, INDC(NDS)-0833, 2021). A site's number counts its element's sites in the structure's order.", "Spin–orbit coupling is left out, which can move the gradients at and beside Ir. In our tests it moved some heavy elements' by next to nothing, and Bi's in Bi₂Se₃ by over half.", "The gradients are those of the magnetic state, whose order, uneven filling of the orbitals or slight distortion can give a site a gradient or an asymmetry that the structure's symmetry forbids. Where it makes a site's atoms differ, the largest is given. An NQR line leaves out the hyperfine field of that order, which would split it.", "The remaining notes are on the crystal's structure and ground state.", "In our tests on five chlorides and bromides, the gap in r²SCAN with a U was up to 1.5 eV too narrow. We have tested no fluoride, whose gap may be several eV too narrow.", "With spin–orbit coupling a gap in r²SCAN+U is usually too narrow, so it needn't be nearer the real one than the gap without.", "r²SCAN+U can choose the wrong magnetic order, or give one to a crystal that really has none."], "values": {"sites": {"Cs": {"Vzz_1e21_V_per_m2": 0.9, "asymmetry": 0.62, "isotope": "133Cs", "quadrupole_coupling_size_MHz": 0.075, "highest_NQR_line_MHz": 0.015}, "Ni": {"Vzz_1e21_V_per_m2": -3.68, "asymmetry": 0.07, "isotope": "61Ni", "quadrupole_coupling_size_MHz": 14.4, "highest_NQR_line_MHz": 7.21}, "Ir": {"Vzz_1e21_V_per_m2": 11.9, "asymmetry": 0.04, "Vzz_axis": "towards a neighbouring F", "isotope": "191Ir", "quadrupole_coupling_size_MHz": 236, "highest_NQR_line_MHz": 118}, "F1": {"Vzz_1e21_V_per_m2": 9.55, "asymmetry": 0.31}, "F2": {"Vzz_1e21_V_per_m2": 16.2, "asymmetry": 0.79}, "F3": {"Vzz_1e21_V_per_m2": 15.5, "asymmetry": 0.33}}}, "structure": {"cell": {"a": 7.422, "b": 7.249, "c": 10.466}, "sites": [["Cs", "4e", 0, 0.25, 0.6069], ["Ni", "4c", 0.25, 0.25, 0.25], ["Ir", "4a", 0, 0, 0], ["F", "4e", 0, 0.25, 0.3119], ["F", "4e", 0, 0.25, 0.9152], ["F", "16j", 0.2035, 0.049, 0.1213]], "relaxed_in": "r²SCAN+U (U = 2.4 eV on Ni)", "starting_structure": "a guess, made by putting other elements into a known structure and scaling its cell"}, "ground_state": {"method": "r²SCAN+U", "program": "our DFT code", "energy_above_hull_meV_per_atom": 27, "magnetic_order": "antiferromagnetic"}, "notes_on_the_results": {"notes": ["Among the atoms of Ir, Vzz lies along 2 different directions.", "By Löwdin's projections in our DFT code, Ir's d orbitals hold 7.14 electrons, and dxy + dx²−y² − (dxz + dyz)/2 − dz² is +0.07, with z along the axis of Vzz. These counts move charge from anions to cations, so they compare only between sites with like neighbours, and to about 0.03 electron. A positive imbalance makes Vzz more positive, but uneven p orbitals, which aren't counted, often outweigh it.", "The gradient at Ir is less sure than the known error says.", "The gradient at Ni is less sure than the known error says. In our repeats of gradients over 0.3 × 10²¹ V/m² that passed our other checks, our DFT code's and VASP's sizes differed by over a quarter at 17 of 48 sites of Ni, against 4% of the sites of most other elements."]}, "run_times": {"this_property": ["Our DFT code, r²SCAN+U single point with electric field gradients (18 atoms, 5×5×5 k-mesh, spin-polarised): 80 s on 4 vCPUs (Intel Xeon).", "Our DFT code, r²SCAN+U single point (18 atoms, 5×5×5 k-mesh, spin-polarised): 48 s on 16 vCPUs (Intel Xeon).", "Together these used 18 vCPU-minutes."]}}